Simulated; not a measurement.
{"series": "XPS lines: interstitial H beside site 153 in a stack of SiO₂ on Si(001) (model 3), and in stacks of the same bonding, by the channel's share of Ge", "what_changes": "the channel's share of Ge. The atom with the hole differs too, as each member says", "about": "These values are gathered from the members' own records, and the series may have further members that aren't given here. A pair of members is compared in the methods that have both. The methods disagree on it if two put it in opposite orders, each by more than any stated margin, and it's otherwise too close to tell if one is within that margin. Signs are counted likewise. A percentage is null where the mean size is within the margin. Agreement between methods doesn't show that they're right.", "quantities": [{"quantity": "the change that the defect makes in an atom's O 1s binding energy, in eV, with the defect in charge −1", "methods_and_checks": [{"for": ["0%: interstitial H, 4.5 Å into the amorphous SiO₂ from interface 1: O169, 2.3 Å from the defect's centre, with bonds to two Si", "0%: interstitial H, 4.5 Å into the amorphous SiO₂ from interface 1: O198, 3.0 Å from the defect's centre, with bonds to two Si"], "about": "XPS binding energies by ΔSCF in VASP 6.6.1, with plane waves to 420 eV and PAW potentials, in the screened hybrid HSE06, the meta-GGA r²SCAN and the GGA PBEsol, each self-consistent. A binding energy is the total energy with one core electron taken from one atom, less the ground state's, with the atoms held. The valence electrons relax about the hole. The hole is spherical and has no spin, and the other core electrons are frozen, so there are no multiplets, spin–orbit splittings, satellites or widths. The structures were relaxed beforehand in our DFT code's HSE06. The runs have the one k-point (¼, ¼, ¼). The electron leaves the cell, and the hole's periodic images are removed by this study's own solution of Komsa and Pasquarello's model, with the layers' calculated optical permittivities. That leaves a lone hole at its nearest interface, with the thick layer on each side going on for ever, and with any layer of under 8.5 Å between them as it is. No layer has free carriers. The defect has the lowest form that a search found near its site, from starts that were built by rule or proposed by learned potentials. It's named as it was built, and its bonds show what it became. Only a few of the added and near atoms have a hole. Most near ones were picked for a bond to an added atom or for the largest change of their potential in our DFT code, so they aren't typical. Each charge has the spin that a search for lower electronic states found in our DFT code, and keeps it with the hole. Of the charges that stayed at the defect, those given are up to three that HSE06 has lowest as the Fermi level crosses the gap of Si, with the one at its top, and the neutral one of a bare O vacancy. None under −4 was tried, and those over +4 only for some impurities and added protons. The defect's own images are removed by that model too, with static permittivities, and its cell is lined up with the clean stack at the far atoms. Each binding energy is calculated as a difference from the same line in a gas, and put on an absolute scale by the measured O 1s at 539.9 eV in H₂O (as given in Huang, J. Chem. Theory Comput., 20, 7990, 2024). A shift uses no measured value. The valence edge of Si is its bulk's, at the layer's middle in the clean stack, in each functional's own bands, and a crystal's includes spin–orbit coupling. Its distance from this cell's last filled level is our DFT code's, with r²SCAN's for PBEsol. A measurement from the Fermi level is higher by that level's height over the edge. Against measurements, this study's HSE06 values (r²SCAN's at metals) were off on average by 0.32 eV (28.4%) in 55 shifts of atoms at interfaces or defects (with the right sign in 50 of the 51 of 0.3 eV or more), 0.33 eV (12.1%) in 16 shifts between layers (with the right sign in 16 of the 16 of 0.3 eV or more) and 0.42 eV (42% of a typical shift of 1 eV) in 38 lines counted from another element's or from a metal's Fermi level. Our marks are 25% with nine right signs in ten for each of the first two groups, and 0.5 eV for the third. By those, the first misses. Without GeO₂'s values, whose miss led us to change Ge's PAW file, the first group was 0.29 eV (26.6%) off, and the first misses. 49 more measured values have no calculated one. A measured peak's assignment to a bonding is itself often inferred, and some were measured on another shell, as Ga's and Ge's 3d. Of the shifts in the first two groups, O's 12 were 0.50 eV (32.1%) off. As a test of the frozen core, HSE06's shifts between gas molecules were set against all-electron ΔSCF in PySCF: O 1s was, on average over 15 shifts, 0.02 eV (1%) off. Each value is one atom's, in one small model, and atoms of one bonding differ by a few tenths of an eV in a glass. The core is frozen but for the hole."}, {"for": ["25%: interstitial H, 4.5 Å into the amorphous SiO₂ from interface 1: O169, 2.3 Å from the defect's centre, with bonds to two Si", "25%: interstitial H, 4.5 Å into the amorphous SiO₂ from interface 1: O198, 3.0 Å from the defect's centre, with bonds to two Si"], "about": "XPS binding energies by ΔSCF in VASP 6.6.1, with plane waves to 420 eV and PAW potentials, in the screened hybrid HSE06, the meta-GGA r²SCAN and the GGA PBEsol, each self-consistent. A binding energy is the total energy with one core electron taken from one atom, less the ground state's, with the atoms held. The valence electrons relax about the hole. The hole is spherical and has no spin, and the other core electrons are frozen, so there are no multiplets, spin–orbit splittings, satellites or widths. The structures were relaxed beforehand in our DFT code's HSE06. The runs have the one k-point (¼, ¼, ¼). The electron leaves the cell, and the hole's periodic images are removed by this study's own solution of Komsa and Pasquarello's model, with the layers' calculated optical permittivities. That leaves a lone hole at its nearest interface, with the thick layer on each side going on for ever, and with any layer of under 8.5 Å between them as it is. No layer has free carriers. The defect has the lowest form that a search found near its site, from starts that were built by rule or proposed by learned potentials. It's named as it was built, and its bonds show what it became. Only a few of the added and near atoms have a hole. Most near ones were picked for a bond to an added atom or for the largest change of their potential in our DFT code, so they aren't typical. Each charge has the spin that a search for lower electronic states found in our DFT code, and keeps it with the hole. Of the charges that stayed at the defect, those given are up to three that HSE06 has lowest as the Fermi level crosses the gap of Si₀.₇₅Ge₀.₂₅, with the one at its top, and the neutral one of a bare O vacancy. None under −4 was tried, and those over +4 only for some impurities and added protons. The defect's own images are removed by that model too, with static permittivities, and its cell is lined up with the clean stack at the far atoms. Each binding energy is calculated as a difference from the same line in a gas, and put on an absolute scale by the measured O 1s at 539.9 eV in H₂O (as given in Huang, J. Chem. Theory Comput., 20, 7990, 2024). A shift uses no measured value. The valence edge of Si₀.₇₅Ge₀.₂₅ is its bulk's, at the layer's middle in the clean stack, in each functional's own bands, and a crystal's includes spin–orbit coupling. Its distance from this cell's last filled level is our DFT code's, with r²SCAN's for PBEsol. A measurement from the Fermi level is higher by that level's height over the edge. Against measurements, this study's HSE06 values (r²SCAN's at metals) were off on average by 0.32 eV (28.4%) in 55 shifts of atoms at interfaces or defects (with the right sign in 50 of the 51 of 0.3 eV or more), 0.33 eV (12.1%) in 16 shifts between layers (with the right sign in 16 of the 16 of 0.3 eV or more) and 0.42 eV (42% of a typical shift of 1 eV) in 38 lines counted from another element's or from a metal's Fermi level. Our marks are 25% with nine right signs in ten for each of the first two groups, and 0.5 eV for the third. By those, the first misses. Without GeO₂'s values, whose miss led us to change Ge's PAW file, the first group was 0.29 eV (26.6%) off, and the first misses. 49 more measured values have no calculated one. A measured peak's assignment to a bonding is itself often inferred, and some were measured on another shell, as Ga's and Ge's 3d. Of the shifts in the first two groups, O's 12 were 0.50 eV (32.1%) off. As a test of the frozen core, HSE06's shifts between gas molecules were set against all-electron ΔSCF in PySCF: O 1s was, on average over 15 shifts, 0.02 eV (1%) off. Each value is one atom's, in one small model, and atoms of one bonding differ by a few tenths of an eV in a glass. The core is frozen but for the hole."}, {"for": ["50%: interstitial H, 4.5 Å into the amorphous SiO₂ from interface 1: O169, 2.3 Å from the defect's centre, with bonds to two Si", "50%: interstitial H, 4.5 Å into the amorphous SiO₂ from interface 1: O198, 3.0 Å from the defect's centre, with bonds to two Si"], "about": "XPS binding energies by ΔSCF in VASP 6.6.1, with plane waves to 420 eV and PAW potentials, in the screened hybrid HSE06, the meta-GGA r²SCAN and the GGA PBEsol, each self-consistent. A binding energy is the total energy with one core electron taken from one atom, less the ground state's, with the atoms held. The valence electrons relax about the hole. The hole is spherical and has no spin, and the other core electrons are frozen, so there are no multiplets, spin–orbit splittings, satellites or widths. The structures were relaxed beforehand in our DFT code's HSE06. The runs have the one k-point (¼, ¼, ¼). The electron leaves the cell, and the hole's periodic images are removed by this study's own solution of Komsa and Pasquarello's model, with the layers' calculated optical permittivities. That leaves a lone hole at its nearest interface, with the thick layer on each side going on for ever, and with any layer of under 8.5 Å between them as it is. No layer has free carriers. The defect has the lowest form that a search found near its site, from starts that were built by rule or proposed by learned potentials. It's named as it was built, and its bonds show what it became. Only a few of the added and near atoms have a hole. Most near ones were picked for a bond to an added atom or for the largest change of their potential in our DFT code, so they aren't typical. Each charge has the spin that a search for lower electronic states found in our DFT code, and keeps it with the hole. Of the charges that stayed at the defect, those given are up to three that HSE06 has lowest as the Fermi level crosses the gap of Si₀.₅Ge₀.₅, with the one at its top, and the neutral one of a bare O vacancy. None under −4 was tried, and those over +4 only for some impurities and added protons. The defect's own images are removed by that model too, with static permittivities, and its cell is lined up with the clean stack at the far atoms. Each binding energy is calculated as a difference from the same line in a gas, and put on an absolute scale by the measured O 1s at 539.9 eV in H₂O (as given in Huang, J. Chem. Theory Comput., 20, 7990, 2024). A shift uses no measured value. The valence edge of Si₀.₅Ge₀.₅ is its bulk's, at the layer's middle in the clean stack, in each functional's own bands, and a crystal's includes spin–orbit coupling. Its distance from this cell's last filled level is our DFT code's, with r²SCAN's for PBEsol. A measurement from the Fermi level is higher by that level's height over the edge. Against measurements, this study's HSE06 values (r²SCAN's at metals) were off on average by 0.32 eV (28.4%) in 55 shifts of atoms at interfaces or defects (with the right sign in 50 of the 51 of 0.3 eV or more), 0.33 eV (12.1%) in 16 shifts between layers (with the right sign in 16 of the 16 of 0.3 eV or more) and 0.42 eV (42% of a typical shift of 1 eV) in 38 lines counted from another element's or from a metal's Fermi level. Our marks are 25% with nine right signs in ten for each of the first two groups, and 0.5 eV for the third. By those, the first misses. Without GeO₂'s values, whose miss led us to change Ge's PAW file, the first group was 0.29 eV (26.6%) off, and the first misses. 49 more measured values have no calculated one. A measured peak's assignment to a bonding is itself often inferred, and some were measured on another shell, as Ga's and Ge's 3d. Of the shifts in the first two groups, O's 12 were 0.50 eV (32.1%) off. As a test of the frozen core, HSE06's shifts between gas molecules were set against all-electron ΔSCF in PySCF: O 1s was, on average over 15 shifts, 0.02 eV (1%) off. Each value is one atom's, in one small model, and atoms of one bonding differ by a few tenths of an eV in a glass. The core is frozen but for the hole."}], "members": [{"member": "0%: interstitial H, 4.5 Å into the amorphous SiO₂ from interface 1: O169, 2.3 Å from the defect's centre, with bonds to two Si", "HSE06": -2.72, "r²SCAN": -2.68, "PBEsol": -2.54}, {"member": "0%: interstitial H, 4.5 Å into the amorphous SiO₂ from interface 1: O198, 3.0 Å from the defect's centre, with bonds to two Si", "HSE06": -0.89, "r²SCAN": -0.87, "PBEsol": -0.82}, {"member": "25%: interstitial H, 4.5 Å into the amorphous SiO₂ from interface 1: O169, 2.3 Å from the defect's centre, with bonds to two Si", "HSE06": -2.71, "r²SCAN": -2.68, "PBEsol": -2.54}, {"member": "25%: interstitial H, 4.5 Å into the amorphous SiO₂ from interface 1: O198, 3.0 Å from the defect's centre, with bonds to two Si", "HSE06": -0.88, "r²SCAN": -0.86, "PBEsol": -0.81}, {"member": "50%: interstitial H, 4.5 Å into the amorphous SiO₂ from interface 1: O169, 2.3 Å from the defect's centre, with bonds to two Si", "HSE06": -2.7, "r²SCAN": -2.67, "PBEsol": -2.53}, {"member": "50%: interstitial H, 4.5 Å into the amorphous SiO₂ from interface 1: O198, 3.0 Å from the defect's centre, with bonds to two Si", "HSE06": -0.87, "r²SCAN": -0.85, "PBEsol": -0.8}], "agreement": {"margin": 0.1, "all methods": {"on_each_member's_sign": {"agree": 6, "disagree": 0}, "on_each_pair's_order": {"agree": 9, "disagree": 0, "too_close_to_tell": 6}}, "r²SCAN against HSE06": {"on_each_member's_sign": {"agree": 6, "disagree": 0}, "on_each_pair's_order": {"agree": 9, "disagree": 0, "too_close_to_tell": 6}, "mean_difference": 0.0267, "mean_absolute_difference_as_percent_of_the_mean_size": 1.5, "mean_absolute_difference_in_changes_between_members_as_percent_of_their_mean_size": 0.8}, "PBEsol against HSE06": {"on_each_member's_sign": {"agree": 6, "disagree": 0}, "on_each_pair's_order": {"agree": 9, "disagree": 0, "too_close_to_tell": 6}, "mean_difference": 0.122, "mean_absolute_difference_as_percent_of_the_mean_size": 6.8, "mean_absolute_difference_in_changes_between_members_as_percent_of_their_mean_size": 5.7}}}, {"quantity": "the change that the defect makes in an atom's Si 2p binding energy, in eV, with the defect in charge −1", "methods_and_checks": [{"for": ["0%: interstitial H, 4.5 Å into the amorphous SiO₂ from interface 1: Si135, bonded to the added H, with bonds to four O and one H"], "about": "XPS binding energies by ΔSCF in VASP 6.6.1, with plane waves to 420 eV and PAW potentials, in the screened hybrid HSE06, the meta-GGA r²SCAN and the GGA PBEsol, each self-consistent. A binding energy is the total energy with one core electron taken from one atom, less the ground state's, with the atoms held. The valence electrons relax about the hole. The hole is spherical and has no spin, and the other core electrons are frozen, so there are no multiplets, spin–orbit splittings, satellites or widths. The structures were relaxed beforehand in our DFT code's HSE06. The runs have the one k-point (¼, ¼, ¼). The electron leaves the cell, and the hole's periodic images are removed by this study's own solution of Komsa and Pasquarello's model, with the layers' calculated optical permittivities. That leaves a lone hole at its nearest interface, with the thick layer on each side going on for ever, and with any layer of under 8.5 Å between them as it is. No layer has free carriers. The defect has the lowest form that a search found near its site, from starts that were built by rule or proposed by learned potentials. It's named as it was built, and its bonds show what it became. Only a few of the added and near atoms have a hole. Most near ones were picked for a bond to an added atom or for the largest change of their potential in our DFT code, so they aren't typical. Each charge has the spin that a search for lower electronic states found in our DFT code, and keeps it with the hole. Of the charges that stayed at the defect, those given are up to three that HSE06 has lowest as the Fermi level crosses the gap of Si, with the one at its top, and the neutral one of a bare O vacancy. None under −4 was tried, and those over +4 only for some impurities and added protons. The defect's own images are removed by that model too, with static permittivities, and its cell is lined up with the clean stack at the far atoms. Each binding energy is calculated as a difference from the same line in a gas, and put on an absolute scale by the measured Si 2p at 107.3 eV in SiH₄ (as given in Ozaki, arXiv:1607.05544, 2016). A shift uses no measured value. The valence edge of Si is its bulk's, at the layer's middle in the clean stack, in each functional's own bands, and a crystal's includes spin–orbit coupling. Its distance from this cell's last filled level is our DFT code's, with r²SCAN's for PBEsol. A measurement from the Fermi level is higher by that level's height over the edge. Against measurements, this study's HSE06 values (r²SCAN's at metals) were off on average by 0.32 eV (28.4%) in 55 shifts of atoms at interfaces or defects (with the right sign in 50 of the 51 of 0.3 eV or more), 0.33 eV (12.1%) in 16 shifts between layers (with the right sign in 16 of the 16 of 0.3 eV or more) and 0.42 eV (42% of a typical shift of 1 eV) in 38 lines counted from another element's or from a metal's Fermi level. Our marks are 25% with nine right signs in ten for each of the first two groups, and 0.5 eV for the third. By those, the first misses. Without GeO₂'s values, whose miss led us to change Ge's PAW file, the first group was 0.29 eV (26.6%) off, and the first misses. 49 more measured values have no calculated one. A measured peak's assignment to a bonding is itself often inferred, and some were measured on another shell, as Ga's and Ge's 3d. Of the shifts in the first two groups, Si's 36 were 0.20 eV (10.8%) off. As a test of the frozen core, HSE06's shifts between gas molecules were set against all-electron ΔSCF in PySCF: Si 2p was, on average over 5 shifts, 0.26 eV (12%) too large. Each value is one atom's, in one small model, and atoms of one bonding differ by a few tenths of an eV in a glass. The core is frozen but for the hole."}, {"for": ["25%: interstitial H, 4.5 Å into the amorphous SiO₂ from interface 1: Si135, bonded to the added H, with bonds to four O and one H"], "about": "XPS binding energies by ΔSCF in VASP 6.6.1, with plane waves to 420 eV and PAW potentials, in the screened hybrid HSE06, the meta-GGA r²SCAN and the GGA PBEsol, each self-consistent. A binding energy is the total energy with one core electron taken from one atom, less the ground state's, with the atoms held. The valence electrons relax about the hole. The hole is spherical and has no spin, and the other core electrons are frozen, so there are no multiplets, spin–orbit splittings, satellites or widths. The structures were relaxed beforehand in our DFT code's HSE06. The runs have the one k-point (¼, ¼, ¼). The electron leaves the cell, and the hole's periodic images are removed by this study's own solution of Komsa and Pasquarello's model, with the layers' calculated optical permittivities. That leaves a lone hole at its nearest interface, with the thick layer on each side going on for ever, and with any layer of under 8.5 Å between them as it is. No layer has free carriers. The defect has the lowest form that a search found near its site, from starts that were built by rule or proposed by learned potentials. It's named as it was built, and its bonds show what it became. Only a few of the added and near atoms have a hole. Most near ones were picked for a bond to an added atom or for the largest change of their potential in our DFT code, so they aren't typical. Each charge has the spin that a search for lower electronic states found in our DFT code, and keeps it with the hole. Of the charges that stayed at the defect, those given are up to three that HSE06 has lowest as the Fermi level crosses the gap of Si₀.₇₅Ge₀.₂₅, with the one at its top, and the neutral one of a bare O vacancy. None under −4 was tried, and those over +4 only for some impurities and added protons. The defect's own images are removed by that model too, with static permittivities, and its cell is lined up with the clean stack at the far atoms. Each binding energy is calculated as a difference from the same line in a gas, and put on an absolute scale by the measured Si 2p at 107.3 eV in SiH₄ (as given in Ozaki, arXiv:1607.05544, 2016). A shift uses no measured value. The valence edge of Si₀.₇₅Ge₀.₂₅ is its bulk's, at the layer's middle in the clean stack, in each functional's own bands, and a crystal's includes spin–orbit coupling. Its distance from this cell's last filled level is our DFT code's, with r²SCAN's for PBEsol. A measurement from the Fermi level is higher by that level's height over the edge. Against measurements, this study's HSE06 values (r²SCAN's at metals) were off on average by 0.32 eV (28.4%) in 55 shifts of atoms at interfaces or defects (with the right sign in 50 of the 51 of 0.3 eV or more), 0.33 eV (12.1%) in 16 shifts between layers (with the right sign in 16 of the 16 of 0.3 eV or more) and 0.42 eV (42% of a typical shift of 1 eV) in 38 lines counted from another element's or from a metal's Fermi level. Our marks are 25% with nine right signs in ten for each of the first two groups, and 0.5 eV for the third. By those, the first misses. Without GeO₂'s values, whose miss led us to change Ge's PAW file, the first group was 0.29 eV (26.6%) off, and the first misses. 49 more measured values have no calculated one. A measured peak's assignment to a bonding is itself often inferred, and some were measured on another shell, as Ga's and Ge's 3d. Of the shifts in the first two groups, Si's 36 were 0.20 eV (10.8%) off. As a test of the frozen core, HSE06's shifts between gas molecules were set against all-electron ΔSCF in PySCF: Si 2p was, on average over 5 shifts, 0.26 eV (12%) too large. Each value is one atom's, in one small model, and atoms of one bonding differ by a few tenths of an eV in a glass. The core is frozen but for the hole."}, {"for": ["50%: interstitial H, 4.5 Å into the amorphous SiO₂ from interface 1: Si135, bonded to the added H, with bonds to four O and one H"], "about": "XPS binding energies by ΔSCF in VASP 6.6.1, with plane waves to 420 eV and PAW potentials, in the screened hybrid HSE06, the meta-GGA r²SCAN and the GGA PBEsol, each self-consistent. A binding energy is the total energy with one core electron taken from one atom, less the ground state's, with the atoms held. The valence electrons relax about the hole. The hole is spherical and has no spin, and the other core electrons are frozen, so there are no multiplets, spin–orbit splittings, satellites or widths. The structures were relaxed beforehand in our DFT code's HSE06. The runs have the one k-point (¼, ¼, ¼). The electron leaves the cell, and the hole's periodic images are removed by this study's own solution of Komsa and Pasquarello's model, with the layers' calculated optical permittivities. That leaves a lone hole at its nearest interface, with the thick layer on each side going on for ever, and with any layer of under 8.5 Å between them as it is. No layer has free carriers. The defect has the lowest form that a search found near its site, from starts that were built by rule or proposed by learned potentials. It's named as it was built, and its bonds show what it became. Only a few of the added and near atoms have a hole. Most near ones were picked for a bond to an added atom or for the largest change of their potential in our DFT code, so they aren't typical. Each charge has the spin that a search for lower electronic states found in our DFT code, and keeps it with the hole. Of the charges that stayed at the defect, those given are up to three that HSE06 has lowest as the Fermi level crosses the gap of Si₀.₅Ge₀.₅, with the one at its top, and the neutral one of a bare O vacancy. None under −4 was tried, and those over +4 only for some impurities and added protons. The defect's own images are removed by that model too, with static permittivities, and its cell is lined up with the clean stack at the far atoms. Each binding energy is calculated as a difference from the same line in a gas, and put on an absolute scale by the measured Si 2p at 107.3 eV in SiH₄ (as given in Ozaki, arXiv:1607.05544, 2016). A shift uses no measured value. The valence edge of Si₀.₅Ge₀.₅ is its bulk's, at the layer's middle in the clean stack, in each functional's own bands, and a crystal's includes spin–orbit coupling. Its distance from this cell's last filled level is our DFT code's, with r²SCAN's for PBEsol. A measurement from the Fermi level is higher by that level's height over the edge. Against measurements, this study's HSE06 values (r²SCAN's at metals) were off on average by 0.32 eV (28.4%) in 55 shifts of atoms at interfaces or defects (with the right sign in 50 of the 51 of 0.3 eV or more), 0.33 eV (12.1%) in 16 shifts between layers (with the right sign in 16 of the 16 of 0.3 eV or more) and 0.42 eV (42% of a typical shift of 1 eV) in 38 lines counted from another element's or from a metal's Fermi level. Our marks are 25% with nine right signs in ten for each of the first two groups, and 0.5 eV for the third. By those, the first misses. Without GeO₂'s values, whose miss led us to change Ge's PAW file, the first group was 0.29 eV (26.6%) off, and the first misses. 49 more measured values have no calculated one. A measured peak's assignment to a bonding is itself often inferred, and some were measured on another shell, as Ga's and Ge's 3d. Of the shifts in the first two groups, Si's 36 were 0.20 eV (10.8%) off. As a test of the frozen core, HSE06's shifts between gas molecules were set against all-electron ΔSCF in PySCF: Si 2p was, on average over 5 shifts, 0.26 eV (12%) too large. Each value is one atom's, in one small model, and atoms of one bonding differ by a few tenths of an eV in a glass. The core is frozen but for the hole."}], "members": [{"member": "0%: interstitial H, 4.5 Å into the amorphous SiO₂ from interface 1: Si135, bonded to the added H, with bonds to four O and one H", "HSE06": -2.15, "r²SCAN": -2.11, "PBEsol": -2.01}, {"member": "25%: interstitial H, 4.5 Å into the amorphous SiO₂ from interface 1: Si135, bonded to the added H, with bonds to four O and one H", "HSE06": -2.14, "r²SCAN": -2.09, "PBEsol": -1.99}, {"member": "50%: interstitial H, 4.5 Å into the amorphous SiO₂ from interface 1: Si135, bonded to the added H, with bonds to four O and one H", "HSE06": -2.13, "r²SCAN": -2.08, "PBEsol": -1.99}], "agreement": {"margin": 0.1, "all methods": {"on_each_member's_sign": {"agree": 3, "disagree": 0}, "on_each_pair's_order": {"agree": 0, "disagree": 0, "too_close_to_tell": 3}}, "r²SCAN against HSE06": {"on_each_member's_sign": {"agree": 3, "disagree": 0}, "on_each_pair's_order": {"agree": 0, "disagree": 0, "too_close_to_tell": 3}, "mean_difference": 0.0467, "mean_absolute_difference_as_percent_of_the_mean_size": 2.2, "mean_absolute_difference_in_changes_between_members_as_percent_of_their_mean_size": null}, "PBEsol against HSE06": {"on_each_member's_sign": {"agree": 3, "disagree": 0}, "on_each_pair's_order": {"agree": 0, "disagree": 0, "too_close_to_tell": 3}, "mean_difference": 0.143, "mean_absolute_difference_as_percent_of_the_mean_size": 6.7, "mean_absolute_difference_in_changes_between_members_as_percent_of_their_mean_size": null}}}, {"quantity": "the change that the defect makes in an atom's O 1s binding energy, in eV, with the defect in charge +1", "methods_and_checks": [{"for": ["0%: interstitial H, 4.8 Å into the amorphous SiO₂ from interface 1: O169, 5.5 Å from the defect's centre, with bonds to two Si", "0%: interstitial H, 4.8 Å into the amorphous SiO₂ from interface 1: O198, bonded to the added H, with bonds to two Si and one H"], "about": "XPS binding energies by ΔSCF in VASP 6.6.1, with plane waves to 420 eV and PAW potentials, in the screened hybrid HSE06, the meta-GGA r²SCAN and the GGA PBEsol, each self-consistent. A binding energy is the total energy with one core electron taken from one atom, less the ground state's, with the atoms held. The valence electrons relax about the hole. The hole is spherical and has no spin, and the other core electrons are frozen, so there are no multiplets, spin–orbit splittings, satellites or widths. The structures were relaxed beforehand in our DFT code's HSE06. The runs have the one k-point (¼, ¼, ¼). The electron leaves the cell, and the hole's periodic images are removed by this study's own solution of Komsa and Pasquarello's model, with the layers' calculated optical permittivities. That leaves a lone hole at its nearest interface, with the thick layer on each side going on for ever, and with any layer of under 8.5 Å between them as it is. No layer has free carriers. The defect has the lowest form that a search found near its site, from starts that were built by rule or proposed by learned potentials. It's named as it was built, and its bonds show what it became. Only a few of the added and near atoms have a hole. Most near ones were picked for a bond to an added atom or for the largest change of their potential in our DFT code, so they aren't typical. Each charge has the spin that a search for lower electronic states found in our DFT code, and keeps it with the hole. Of the charges that stayed at the defect, those given are up to three that HSE06 has lowest as the Fermi level crosses the gap of Si, with the one at its top, and the neutral one of a bare O vacancy. None under −4 was tried, and those over +4 only for some impurities and added protons. The defect's own images are removed by that model too, with static permittivities, and its cell is lined up with the clean stack at the far atoms. Each binding energy is calculated as a difference from the same line in a gas, and put on an absolute scale by the measured O 1s at 539.9 eV in H₂O (as given in Huang, J. Chem. Theory Comput., 20, 7990, 2024). A shift uses no measured value. The valence edge of Si is its bulk's, at the layer's middle in the clean stack, in each functional's own bands, and a crystal's includes spin–orbit coupling. Its distance from this cell's last filled level is our DFT code's, with r²SCAN's for PBEsol. A measurement from the Fermi level is higher by that level's height over the edge. Against measurements, this study's HSE06 values (r²SCAN's at metals) were off on average by 0.32 eV (28.4%) in 55 shifts of atoms at interfaces or defects (with the right sign in 50 of the 51 of 0.3 eV or more), 0.33 eV (12.1%) in 16 shifts between layers (with the right sign in 16 of the 16 of 0.3 eV or more) and 0.42 eV (42% of a typical shift of 1 eV) in 38 lines counted from another element's or from a metal's Fermi level. Our marks are 25% with nine right signs in ten for each of the first two groups, and 0.5 eV for the third. By those, the first misses. Without GeO₂'s values, whose miss led us to change Ge's PAW file, the first group was 0.29 eV (26.6%) off, and the first misses. 49 more measured values have no calculated one. A measured peak's assignment to a bonding is itself often inferred, and some were measured on another shell, as Ga's and Ge's 3d. Of the shifts in the first two groups, O's 12 were 0.50 eV (32.1%) off. As a test of the frozen core, HSE06's shifts between gas molecules were set against all-electron ΔSCF in PySCF: O 1s was, on average over 15 shifts, 0.02 eV (1%) off. Each value is one atom's, in one small model, and atoms of one bonding differ by a few tenths of an eV in a glass. The core is frozen but for the hole."}, {"for": ["25%: interstitial H, 4.8 Å into the amorphous SiO₂ from interface 1: O169, 5.5 Å from the defect's centre, with bonds to two Si", "25%: interstitial H, 4.8 Å into the amorphous SiO₂ from interface 1: O198, bonded to the added H, with bonds to two Si and one H"], "about": "XPS binding energies by ΔSCF in VASP 6.6.1, with plane waves to 420 eV and PAW potentials, in the screened hybrid HSE06, the meta-GGA r²SCAN and the GGA PBEsol, each self-consistent. A binding energy is the total energy with one core electron taken from one atom, less the ground state's, with the atoms held. The valence electrons relax about the hole. The hole is spherical and has no spin, and the other core electrons are frozen, so there are no multiplets, spin–orbit splittings, satellites or widths. The structures were relaxed beforehand in our DFT code's HSE06. The runs have the one k-point (¼, ¼, ¼). The electron leaves the cell, and the hole's periodic images are removed by this study's own solution of Komsa and Pasquarello's model, with the layers' calculated optical permittivities. That leaves a lone hole at its nearest interface, with the thick layer on each side going on for ever, and with any layer of under 8.5 Å between them as it is. No layer has free carriers. The defect has the lowest form that a search found near its site, from starts that were built by rule or proposed by learned potentials. It's named as it was built, and its bonds show what it became. Only a few of the added and near atoms have a hole. Most near ones were picked for a bond to an added atom or for the largest change of their potential in our DFT code, so they aren't typical. Each charge has the spin that a search for lower electronic states found in our DFT code, and keeps it with the hole. Of the charges that stayed at the defect, those given are up to three that HSE06 has lowest as the Fermi level crosses the gap of Si₀.₇₅Ge₀.₂₅, with the one at its top, and the neutral one of a bare O vacancy. None under −4 was tried, and those over +4 only for some impurities and added protons. The defect's own images are removed by that model too, with static permittivities, and its cell is lined up with the clean stack at the far atoms. Each binding energy is calculated as a difference from the same line in a gas, and put on an absolute scale by the measured O 1s at 539.9 eV in H₂O (as given in Huang, J. Chem. Theory Comput., 20, 7990, 2024). A shift uses no measured value. The valence edge of Si₀.₇₅Ge₀.₂₅ is its bulk's, at the layer's middle in the clean stack, in each functional's own bands, and a crystal's includes spin–orbit coupling. Its distance from this cell's last filled level is our DFT code's, with r²SCAN's for PBEsol. A measurement from the Fermi level is higher by that level's height over the edge. Against measurements, this study's HSE06 values (r²SCAN's at metals) were off on average by 0.32 eV (28.4%) in 55 shifts of atoms at interfaces or defects (with the right sign in 50 of the 51 of 0.3 eV or more), 0.33 eV (12.1%) in 16 shifts between layers (with the right sign in 16 of the 16 of 0.3 eV or more) and 0.42 eV (42% of a typical shift of 1 eV) in 38 lines counted from another element's or from a metal's Fermi level. Our marks are 25% with nine right signs in ten for each of the first two groups, and 0.5 eV for the third. By those, the first misses. Without GeO₂'s values, whose miss led us to change Ge's PAW file, the first group was 0.29 eV (26.6%) off, and the first misses. 49 more measured values have no calculated one. A measured peak's assignment to a bonding is itself often inferred, and some were measured on another shell, as Ga's and Ge's 3d. Of the shifts in the first two groups, O's 12 were 0.50 eV (32.1%) off. As a test of the frozen core, HSE06's shifts between gas molecules were set against all-electron ΔSCF in PySCF: O 1s was, on average over 15 shifts, 0.02 eV (1%) off. Each value is one atom's, in one small model, and atoms of one bonding differ by a few tenths of an eV in a glass. The core is frozen but for the hole."}, {"for": ["50%: interstitial H, 4.8 Å into the amorphous SiO₂ from interface 1: O169, 5.5 Å from the defect's centre, with bonds to two Si", "50%: interstitial H, 4.8 Å into the amorphous SiO₂ from interface 1: O198, bonded to the added H, with bonds to two Si and one H"], "about": "XPS binding energies by ΔSCF in VASP 6.6.1, with plane waves to 420 eV and PAW potentials, in the screened hybrid HSE06, the meta-GGA r²SCAN and the GGA PBEsol, each self-consistent. A binding energy is the total energy with one core electron taken from one atom, less the ground state's, with the atoms held. The valence electrons relax about the hole. The hole is spherical and has no spin, and the other core electrons are frozen, so there are no multiplets, spin–orbit splittings, satellites or widths. The structures were relaxed beforehand in our DFT code's HSE06. The runs have the one k-point (¼, ¼, ¼). The electron leaves the cell, and the hole's periodic images are removed by this study's own solution of Komsa and Pasquarello's model, with the layers' calculated optical permittivities. That leaves a lone hole at its nearest interface, with the thick layer on each side going on for ever, and with any layer of under 8.5 Å between them as it is. No layer has free carriers. The defect has the lowest form that a search found near its site, from starts that were built by rule or proposed by learned potentials. It's named as it was built, and its bonds show what it became. Only a few of the added and near atoms have a hole. Most near ones were picked for a bond to an added atom or for the largest change of their potential in our DFT code, so they aren't typical. Each charge has the spin that a search for lower electronic states found in our DFT code, and keeps it with the hole. Of the charges that stayed at the defect, those given are up to three that HSE06 has lowest as the Fermi level crosses the gap of Si₀.₅Ge₀.₅, with the one at its top, and the neutral one of a bare O vacancy. None under −4 was tried, and those over +4 only for some impurities and added protons. The defect's own images are removed by that model too, with static permittivities, and its cell is lined up with the clean stack at the far atoms. Each binding energy is calculated as a difference from the same line in a gas, and put on an absolute scale by the measured O 1s at 539.9 eV in H₂O (as given in Huang, J. Chem. Theory Comput., 20, 7990, 2024). A shift uses no measured value. The valence edge of Si₀.₅Ge₀.₅ is its bulk's, at the layer's middle in the clean stack, in each functional's own bands, and a crystal's includes spin–orbit coupling. Its distance from this cell's last filled level is our DFT code's, with r²SCAN's for PBEsol. A measurement from the Fermi level is higher by that level's height over the edge. Against measurements, this study's HSE06 values (r²SCAN's at metals) were off on average by 0.32 eV (28.4%) in 55 shifts of atoms at interfaces or defects (with the right sign in 50 of the 51 of 0.3 eV or more), 0.33 eV (12.1%) in 16 shifts between layers (with the right sign in 16 of the 16 of 0.3 eV or more) and 0.42 eV (42% of a typical shift of 1 eV) in 38 lines counted from another element's or from a metal's Fermi level. Our marks are 25% with nine right signs in ten for each of the first two groups, and 0.5 eV for the third. By those, the first misses. Without GeO₂'s values, whose miss led us to change Ge's PAW file, the first group was 0.29 eV (26.6%) off, and the first misses. 49 more measured values have no calculated one. A measured peak's assignment to a bonding is itself often inferred, and some were measured on another shell, as Ga's and Ge's 3d. Of the shifts in the first two groups, O's 12 were 0.50 eV (32.1%) off. As a test of the frozen core, HSE06's shifts between gas molecules were set against all-electron ΔSCF in PySCF: O 1s was, on average over 15 shifts, 0.02 eV (1%) off. Each value is one atom's, in one small model, and atoms of one bonding differ by a few tenths of an eV in a glass. The core is frozen but for the hole."}], "members": [{"member": "0%: interstitial H, 4.8 Å into the amorphous SiO₂ from interface 1: O169, 5.5 Å from the defect's centre, with bonds to two Si", "HSE06": 0.55, "r²SCAN": 0.54, "PBEsol": 0.49}, {"member": "0%: interstitial H, 4.8 Å into the amorphous SiO₂ from interface 1: O198, bonded to the added H, with bonds to two Si and one H", "HSE06": 3.17, "r²SCAN": 3.13, "PBEsol": 2.95}, {"member": "25%: interstitial H, 4.8 Å into the amorphous SiO₂ from interface 1: O169, 5.5 Å from the defect's centre, with bonds to two Si", "HSE06": 0.54, "r²SCAN": 0.53, "PBEsol": 0.48}, {"member": "25%: interstitial H, 4.8 Å into the amorphous SiO₂ from interface 1: O198, bonded to the added H, with bonds to two Si and one H", "HSE06": 3.15, "r²SCAN": 3.11, "PBEsol": 2.93}, {"member": "50%: interstitial H, 4.8 Å into the amorphous SiO₂ from interface 1: O169, 5.5 Å from the defect's centre, with bonds to two Si", "HSE06": 0.53, "r²SCAN": 0.52, "PBEsol": 0.47}, {"member": "50%: interstitial H, 4.8 Å into the amorphous SiO₂ from interface 1: O198, bonded to the added H, with bonds to two Si and one H", "HSE06": 3.15, "r²SCAN": 3.1, "PBEsol": 2.91}], "agreement": {"margin": 0.1, "all methods": {"on_each_member's_sign": {"agree": 6, "disagree": 0}, "on_each_pair's_order": {"agree": 9, "disagree": 0, "too_close_to_tell": 6}}, "r²SCAN against HSE06": {"on_each_member's_sign": {"agree": 6, "disagree": 0}, "on_each_pair's_order": {"agree": 9, "disagree": 0, "too_close_to_tell": 6}, "mean_difference": -0.0267, "mean_absolute_difference_as_percent_of_the_mean_size": 1.4, "mean_absolute_difference_in_changes_between_members_as_percent_of_their_mean_size": 1.4}, "PBEsol against HSE06": {"on_each_member's_sign": {"agree": 6, "disagree": 0}, "on_each_pair's_order": {"agree": 9, "disagree": 0, "too_close_to_tell": 6}, "mean_difference": -0.143, "mean_absolute_difference_as_percent_of_the_mean_size": 7.8, "mean_absolute_difference_in_changes_between_members_as_percent_of_their_mean_size": 6.5}}}, {"quantity": "the change that the defect makes in an atom's Si 2p binding energy, in eV, with the defect in charge +1", "methods_and_checks": [{"for": ["0%: interstitial H, 4.8 Å into the amorphous SiO₂ from interface 1: Si135, 4.8 Å from the defect's centre, with bonds to four O"], "about": "XPS binding energies by ΔSCF in VASP 6.6.1, with plane waves to 420 eV and PAW potentials, in the screened hybrid HSE06, the meta-GGA r²SCAN and the GGA PBEsol, each self-consistent. A binding energy is the total energy with one core electron taken from one atom, less the ground state's, with the atoms held. The valence electrons relax about the hole. The hole is spherical and has no spin, and the other core electrons are frozen, so there are no multiplets, spin–orbit splittings, satellites or widths. The structures were relaxed beforehand in our DFT code's HSE06. The runs have the one k-point (¼, ¼, ¼). The electron leaves the cell, and the hole's periodic images are removed by this study's own solution of Komsa and Pasquarello's model, with the layers' calculated optical permittivities. That leaves a lone hole at its nearest interface, with the thick layer on each side going on for ever, and with any layer of under 8.5 Å between them as it is. No layer has free carriers. The defect has the lowest form that a search found near its site, from starts that were built by rule or proposed by learned potentials. It's named as it was built, and its bonds show what it became. Only a few of the added and near atoms have a hole. Most near ones were picked for a bond to an added atom or for the largest change of their potential in our DFT code, so they aren't typical. Each charge has the spin that a search for lower electronic states found in our DFT code, and keeps it with the hole. Of the charges that stayed at the defect, those given are up to three that HSE06 has lowest as the Fermi level crosses the gap of Si, with the one at its top, and the neutral one of a bare O vacancy. None under −4 was tried, and those over +4 only for some impurities and added protons. The defect's own images are removed by that model too, with static permittivities, and its cell is lined up with the clean stack at the far atoms. Each binding energy is calculated as a difference from the same line in a gas, and put on an absolute scale by the measured Si 2p at 107.3 eV in SiH₄ (as given in Ozaki, arXiv:1607.05544, 2016). A shift uses no measured value. The valence edge of Si is its bulk's, at the layer's middle in the clean stack, in each functional's own bands, and a crystal's includes spin–orbit coupling. Its distance from this cell's last filled level is our DFT code's, with r²SCAN's for PBEsol. A measurement from the Fermi level is higher by that level's height over the edge. Against measurements, this study's HSE06 values (r²SCAN's at metals) were off on average by 0.32 eV (28.4%) in 55 shifts of atoms at interfaces or defects (with the right sign in 50 of the 51 of 0.3 eV or more), 0.33 eV (12.1%) in 16 shifts between layers (with the right sign in 16 of the 16 of 0.3 eV or more) and 0.42 eV (42% of a typical shift of 1 eV) in 38 lines counted from another element's or from a metal's Fermi level. Our marks are 25% with nine right signs in ten for each of the first two groups, and 0.5 eV for the third. By those, the first misses. Without GeO₂'s values, whose miss led us to change Ge's PAW file, the first group was 0.29 eV (26.6%) off, and the first misses. 49 more measured values have no calculated one. A measured peak's assignment to a bonding is itself often inferred, and some were measured on another shell, as Ga's and Ge's 3d. Of the shifts in the first two groups, Si's 36 were 0.20 eV (10.8%) off. As a test of the frozen core, HSE06's shifts between gas molecules were set against all-electron ΔSCF in PySCF: Si 2p was, on average over 5 shifts, 0.26 eV (12%) too large. Each value is one atom's, in one small model, and atoms of one bonding differ by a few tenths of an eV in a glass. The core is frozen but for the hole."}, {"for": ["25%: interstitial H, 4.8 Å into the amorphous SiO₂ from interface 1: Si135, 4.8 Å from the defect's centre, with bonds to four O"], "about": "XPS binding energies by ΔSCF in VASP 6.6.1, with plane waves to 420 eV and PAW potentials, in the screened hybrid HSE06, the meta-GGA r²SCAN and the GGA PBEsol, each self-consistent. A binding energy is the total energy with one core electron taken from one atom, less the ground state's, with the atoms held. The valence electrons relax about the hole. The hole is spherical and has no spin, and the other core electrons are frozen, so there are no multiplets, spin–orbit splittings, satellites or widths. The structures were relaxed beforehand in our DFT code's HSE06. The runs have the one k-point (¼, ¼, ¼). The electron leaves the cell, and the hole's periodic images are removed by this study's own solution of Komsa and Pasquarello's model, with the layers' calculated optical permittivities. That leaves a lone hole at its nearest interface, with the thick layer on each side going on for ever, and with any layer of under 8.5 Å between them as it is. No layer has free carriers. The defect has the lowest form that a search found near its site, from starts that were built by rule or proposed by learned potentials. It's named as it was built, and its bonds show what it became. Only a few of the added and near atoms have a hole. Most near ones were picked for a bond to an added atom or for the largest change of their potential in our DFT code, so they aren't typical. Each charge has the spin that a search for lower electronic states found in our DFT code, and keeps it with the hole. Of the charges that stayed at the defect, those given are up to three that HSE06 has lowest as the Fermi level crosses the gap of Si₀.₇₅Ge₀.₂₅, with the one at its top, and the neutral one of a bare O vacancy. None under −4 was tried, and those over +4 only for some impurities and added protons. The defect's own images are removed by that model too, with static permittivities, and its cell is lined up with the clean stack at the far atoms. Each binding energy is calculated as a difference from the same line in a gas, and put on an absolute scale by the measured Si 2p at 107.3 eV in SiH₄ (as given in Ozaki, arXiv:1607.05544, 2016). A shift uses no measured value. The valence edge of Si₀.₇₅Ge₀.₂₅ is its bulk's, at the layer's middle in the clean stack, in each functional's own bands, and a crystal's includes spin–orbit coupling. Its distance from this cell's last filled level is our DFT code's, with r²SCAN's for PBEsol. A measurement from the Fermi level is higher by that level's height over the edge. Against measurements, this study's HSE06 values (r²SCAN's at metals) were off on average by 0.32 eV (28.4%) in 55 shifts of atoms at interfaces or defects (with the right sign in 50 of the 51 of 0.3 eV or more), 0.33 eV (12.1%) in 16 shifts between layers (with the right sign in 16 of the 16 of 0.3 eV or more) and 0.42 eV (42% of a typical shift of 1 eV) in 38 lines counted from another element's or from a metal's Fermi level. Our marks are 25% with nine right signs in ten for each of the first two groups, and 0.5 eV for the third. By those, the first misses. Without GeO₂'s values, whose miss led us to change Ge's PAW file, the first group was 0.29 eV (26.6%) off, and the first misses. 49 more measured values have no calculated one. A measured peak's assignment to a bonding is itself often inferred, and some were measured on another shell, as Ga's and Ge's 3d. Of the shifts in the first two groups, Si's 36 were 0.20 eV (10.8%) off. As a test of the frozen core, HSE06's shifts between gas molecules were set against all-electron ΔSCF in PySCF: Si 2p was, on average over 5 shifts, 0.26 eV (12%) too large. Each value is one atom's, in one small model, and atoms of one bonding differ by a few tenths of an eV in a glass. The core is frozen but for the hole."}, {"for": ["50%: interstitial H, 4.8 Å into the amorphous SiO₂ from interface 1: Si135, 4.8 Å from the defect's centre, with bonds to four O"], "about": "XPS binding energies by ΔSCF in VASP 6.6.1, with plane waves to 420 eV and PAW potentials, in the screened hybrid HSE06, the meta-GGA r²SCAN and the GGA PBEsol, each self-consistent. A binding energy is the total energy with one core electron taken from one atom, less the ground state's, with the atoms held. The valence electrons relax about the hole. The hole is spherical and has no spin, and the other core electrons are frozen, so there are no multiplets, spin–orbit splittings, satellites or widths. The structures were relaxed beforehand in our DFT code's HSE06. The runs have the one k-point (¼, ¼, ¼). The electron leaves the cell, and the hole's periodic images are removed by this study's own solution of Komsa and Pasquarello's model, with the layers' calculated optical permittivities. That leaves a lone hole at its nearest interface, with the thick layer on each side going on for ever, and with any layer of under 8.5 Å between them as it is. No layer has free carriers. The defect has the lowest form that a search found near its site, from starts that were built by rule or proposed by learned potentials. It's named as it was built, and its bonds show what it became. Only a few of the added and near atoms have a hole. Most near ones were picked for a bond to an added atom or for the largest change of their potential in our DFT code, so they aren't typical. Each charge has the spin that a search for lower electronic states found in our DFT code, and keeps it with the hole. Of the charges that stayed at the defect, those given are up to three that HSE06 has lowest as the Fermi level crosses the gap of Si₀.₅Ge₀.₅, with the one at its top, and the neutral one of a bare O vacancy. None under −4 was tried, and those over +4 only for some impurities and added protons. The defect's own images are removed by that model too, with static permittivities, and its cell is lined up with the clean stack at the far atoms. Each binding energy is calculated as a difference from the same line in a gas, and put on an absolute scale by the measured Si 2p at 107.3 eV in SiH₄ (as given in Ozaki, arXiv:1607.05544, 2016). A shift uses no measured value. The valence edge of Si₀.₅Ge₀.₅ is its bulk's, at the layer's middle in the clean stack, in each functional's own bands, and a crystal's includes spin–orbit coupling. Its distance from this cell's last filled level is our DFT code's, with r²SCAN's for PBEsol. A measurement from the Fermi level is higher by that level's height over the edge. Against measurements, this study's HSE06 values (r²SCAN's at metals) were off on average by 0.32 eV (28.4%) in 55 shifts of atoms at interfaces or defects (with the right sign in 50 of the 51 of 0.3 eV or more), 0.33 eV (12.1%) in 16 shifts between layers (with the right sign in 16 of the 16 of 0.3 eV or more) and 0.42 eV (42% of a typical shift of 1 eV) in 38 lines counted from another element's or from a metal's Fermi level. Our marks are 25% with nine right signs in ten for each of the first two groups, and 0.5 eV for the third. By those, the first misses. Without GeO₂'s values, whose miss led us to change Ge's PAW file, the first group was 0.29 eV (26.6%) off, and the first misses. 49 more measured values have no calculated one. A measured peak's assignment to a bonding is itself often inferred, and some were measured on another shell, as Ga's and Ge's 3d. Of the shifts in the first two groups, Si's 36 were 0.20 eV (10.8%) off. As a test of the frozen core, HSE06's shifts between gas molecules were set against all-electron ΔSCF in PySCF: Si 2p was, on average over 5 shifts, 0.26 eV (12%) too large. Each value is one atom's, in one small model, and atoms of one bonding differ by a few tenths of an eV in a glass. The core is frozen but for the hole."}], "members": [{"member": "0%: interstitial H, 4.8 Å into the amorphous SiO₂ from interface 1: Si135, 4.8 Å from the defect's centre, with bonds to four O", "HSE06": 0.72, "r²SCAN": 0.7, "PBEsol": 0.64}, {"member": "25%: interstitial H, 4.8 Å into the amorphous SiO₂ from interface 1: Si135, 4.8 Å from the defect's centre, with bonds to four O", "HSE06": 0.7, "r²SCAN": 0.68, "PBEsol": 0.62}, {"member": "50%: interstitial H, 4.8 Å into the amorphous SiO₂ from interface 1: Si135, 4.8 Å from the defect's centre, with bonds to four O", "HSE06": 0.69, "r²SCAN": 0.68, "PBEsol": 0.62}], "agreement": {"margin": 0.1, "all methods": {"on_each_member's_sign": {"agree": 3, "disagree": 0}, "on_each_pair's_order": {"agree": 0, "disagree": 0, "too_close_to_tell": 3}}, "r²SCAN against HSE06": {"on_each_member's_sign": {"agree": 3, "disagree": 0}, "on_each_pair's_order": {"agree": 0, "disagree": 0, "too_close_to_tell": 3}, "mean_difference": -0.0167, "mean_absolute_difference_as_percent_of_the_mean_size": 2.4, "mean_absolute_difference_in_changes_between_members_as_percent_of_their_mean_size": null}, "PBEsol against HSE06": {"on_each_member's_sign": {"agree": 3, "disagree": 0}, "on_each_pair's_order": {"agree": 0, "disagree": 0, "too_close_to_tell": 3}, "mean_difference": -0.0767, "mean_absolute_difference_as_percent_of_the_mean_size": 10.9, "mean_absolute_difference_in_changes_between_members_as_percent_of_their_mean_size": null}}}]}